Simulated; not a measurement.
{"formula": "Na3LiNiSeO6", "space_group": "C2", "property": "magnetic ground state among collinear orders", "method": {"name": "r²SCAN+U (U = 2.4 eV on Ni)", "program": "dft", "known_error": "On oxides and halides with a U in our tests, it told rightly whether a magnet has a net moment or is an antiferromagnet in 158 of 184, missed measured ordered moments by 0.3 μB on average, and gave an order to 10 of 11 that really have none. Its competing phases and elements may have used any of our builds. Put on one zero, their energies agreed within 0.13 meV per atom in nine of ten, but about one magnetic run in fifty ended in another state."}, "notes": ["The moments are spins alone, and a site's is that within a sphere whose radius is about 0.4 of its atom's shortest bond.", "A label such as O1 counts that element's sites, in the structure's order.", "In our tests on oxides of divalent Mn or Ni, the gap in r²SCAN with a U was mostly too narrow, by up to 1.8 eV."], "caution": "Some of these results are doubtful; see the notes after them.", "values": {"magnetic_order": "ferromagnetic", "kind_of_order_is_decided_in_this_method": false, "net_moment_μB_per_formula_unit": 2.0, "magnetisation_T": 0.19, "site_moments_μB": {"Ni": 1.68, "O1": 0.05, "O2": 0.05, "O3": 0.05}, "list_of_orders": [{"order": "spins opposed in 2/3 of the Ni–Ni pairs at 5.16 Å, none at 5.51 Å and all at 6.24 Å", "energy_meV_per_magnetic_atom": -0.3}, {"order": "spins opposed in 2/3 of the Ni–Ni pairs at 5.16 Å, all at 5.51 Å and all at 6.24 Å", "energy_meV_per_magnetic_atom": -0.3}, {"order": "spins opposed in 2/3 of the Ni–Ni pairs at 5.16 Å, all at 5.51 Å and none at 6.24 Å", "energy_meV_per_magnetic_atom": -0.2}, {"order": "spins opposed in 2/3 of the Ni–Ni pairs at 5.16 Å, none at 5.51 Å and none at 6.24 Å", "energy_meV_per_magnetic_atom": -0.2}, {"order": "parallel spins", "energy_meV_per_magnetic_atom": 0}]}, "structure": {"cell": {"a": 5.17, "b": 8.932, "c": 5.507, "beta": 108.54}, "sites": [["Na", "2a", 0, 0, 0], ["Na", "2a", 0, 0.3201, 0], ["Na", "2a", 0, 0.6704, 0], ["Li", "2b", 0, 0.163, 0.5], ["Ni", "2b", 0, 0.8307, 0.5], ["Se", "2b", 0, 0.4966, 0.5], ["O", "4c", 0.2086, 0.6457, 0.6976], ["O", "4c", 0.2181, 0.3512, 0.6983], ["O", "4c", 0.2255, 0.4936, 0.3041]], "relaxed_in": "r²SCAN+U (U = 2.4 eV on Ni)", "starting_structure": "a calculated one from the Open Quantum Materials Database"}, "ground_state": {"method": "r²SCAN+U", "program": "dft", "energy_above_hull_meV_per_atom": 19}, "notes_on_the_results": {"notes": ["By their coarse meshes of k-points, the list's energies can be several meV off.", "The lowest orders that were compared lie within 1 meV per magnetic atom of each other, so in this method the crystal would order only below about 10 K, if at all, unless other pairs of spins couple more strongly.", "The magnetic order is undecided, since the lowest states are too close to rank with confidence. One of them has opposed spins and no net moment, and the values are for another.", "No state is clearly lower than this one, of those found from seven collinear starts. The list's distances and energies, per Ni, are from rougher runs with fewer k-points, on the structure relaxed from parallel spins. With the full k-points, and relaxed only where that promised a gain, the best other state lies 0.3 meV per Ni lower. That is so slight that parallel spins are shown by convention. The gap depends on the order: in r²SCAN+U and on the same k-points, another state, with opposed spins and no net moment, has a gap that is 0.05 eV wider. The list leaves out further states, from 0.0 up."]}}